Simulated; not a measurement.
{"series": "Core levels after adsorption of Cl2 on the bare nonpolar faces of hexagonal semiconductors", "what_changes": "the compound", "about": "These values are gathered from the members' own records, and the series may have further members that aren't given here. A pair of members is compared in the methods that have both. The methods disagree on it if two put it in opposite orders, each by more than any stated margin, and it's otherwise too close to tell if one is within that margin. Signs are counted likewise. A percentage is null where the mean size is within the margin. Agreement between methods doesn't show that they're right.", "quantities": [{"quantity": "Cl 2p3/2 binding energy from the clean face's vacuum level, in eV", "methods_and_checks": ["Plane-wave PAW DFT in VASP 6.6.1, as the difference of total energies with and without a core hole, corrected on a surface for the hole's periodic images. Each functional takes the same structure, which r²SCAN+rVV10 in our DFT code relaxed, mostly from a learned potential's proposal. Each element's binding energies are tied to one measured line, so the functionals' agreement on their size shows little, and it's their changes between members that test them. The runs have a frozen core, and on our test molecules r²SCAN's 2p shifts of Al, Si, P and S were on average 6 to 7% larger than all-electron PySCF's, by up to 0.6 eV, and some metals' were off by as large a share or more. A small shift whose initial- and final-state parts nearly cancel can be off by a larger one. A member with unlike atoms of an element gives the sort that its note names. Unless the quantity names an element, that atom can be of another element from one member to the next, as the one that binds comes first. Outside metals each face has its own zero, its vacuum level, so a change of binding energy between faces includes that of their potentials, and spectra wouldn't show it as it stands. Members can differ in their site and coverage, and their own records have the known errors."], "members": [{"member": "bare AlN(10-10)", "note": "2p3/2 of Cl in Cl2, bonded to Cl, and to Al of the surface; its own record has a doubt; its sort is unchecked against measurements. Its energy was slow to settle, probably as electrons drifted into a level that the hole pulls down, so every functional's value may include some or all of that transfer.", "r²SCAN": 204.92, "HSE06": 205.12, "PBEsol": 204.93}, {"member": "bare GaN(10-10)", "note": "2p3/2 of Cl in Cl2, bonded to Cl, and to Ga of the surface; its own record has a doubt; its sort is unchecked against measurements. Its energy was slow to settle, probably as electrons drifted into a level that the hole pulls down, so every functional's value may include some or all of that transfer.", "r²SCAN": 204.71, "HSE06": 204.92, "PBEsol": 204.71}], "agreement": {"margin": 0.1, "all methods": {"on_each_member's_sign": {"agree": 2, "disagree": 0}, "on_each_pair's_order": {"agree": 1, "disagree": 0}}, "HSE06 against r²SCAN": {"on_each_member's_sign": {"agree": 2, "disagree": 0}, "on_each_pair's_order": {"agree": 1, "disagree": 0}, "mean_difference": 0.205, "mean_absolute_difference_as_percent_of_the_mean_size": 0.1, "mean_absolute_difference_in_changes_between_members_as_percent_of_their_mean_size": 4.8}, "PBEsol against r²SCAN": {"on_each_member's_sign": {"agree": 2, "disagree": 0}, "on_each_pair's_order": {"agree": 1, "disagree": 0}, "mean_difference": 0.005, "mean_absolute_difference_as_percent_of_the_mean_size": 0.0, "mean_absolute_difference_in_changes_between_members_as_percent_of_their_mean_size": 4.8}}}, {"quantity": "shift from free Cl2's Cl bonded to Cl, in eV", "methods_and_checks": ["Plane-wave PAW DFT in VASP 6.6.1, as the difference of total energies with and without a core hole, corrected on a surface for the hole's periodic images. Each functional takes the same structure, which r²SCAN+rVV10 in our DFT code relaxed, mostly from a learned potential's proposal. Each element's binding energies are tied to one measured line, so the functionals' agreement on their size shows little, and it's their changes between members that test them. The runs have a frozen core, and on our test molecules r²SCAN's 2p shifts of Al, Si, P and S were on average 6 to 7% larger than all-electron PySCF's, by up to 0.6 eV, and some metals' were off by as large a share or more. A small shift whose initial- and final-state parts nearly cancel can be off by a larger one. A member with unlike atoms of an element gives the sort that its note names. Unless the quantity names an element, that atom can be of another element from one member to the next, as the one that binds comes first. Outside metals each face has its own zero, its vacuum level, so a change of binding energy between faces includes that of their potentials, and spectra wouldn't show it as it stands. Members can differ in their site and coverage, and their own records have the known errors."], "members": [{"member": "bare AlN(10-10)", "note": "2p3/2 of Cl in Cl2, bonded to Cl, and to Al of the surface; counted from free Cl2's Cl bonded to Cl; its own record has a doubt; its sort is unchecked against measurements. Its energy was slow to settle, probably as electrons drifted into a level that the hole pulls down, so every functional's value may include some or all of that transfer.", "r²SCAN": -3.0, "HSE06": -2.78, "PBEsol": -2.98}, {"member": "bare GaN(10-10)", "note": "2p3/2 of Cl in Cl2, bonded to Cl, and to Ga of the surface; counted from free Cl2's Cl bonded to Cl; its own record has a doubt; its sort is unchecked against measurements. Its energy was slow to settle, probably as electrons drifted into a level that the hole pulls down, so every functional's value may include some or all of that transfer.", "r²SCAN": -3.21, "HSE06": -2.98, "PBEsol": -3.2}], "agreement": {"margin": 0.1, "all methods": {"on_each_member's_sign": {"agree": 2, "disagree": 0}, "on_each_pair's_order": {"agree": 1, "disagree": 0}}, "HSE06 against r²SCAN": {"on_each_member's_sign": {"agree": 2, "disagree": 0}, "on_each_pair's_order": {"agree": 1, "disagree": 0}, "mean_difference": 0.225, "mean_absolute_difference_as_percent_of_the_mean_size": 7.2, "mean_absolute_difference_in_changes_between_members_as_percent_of_their_mean_size": 4.8}, "PBEsol against r²SCAN": {"on_each_member's_sign": {"agree": 2, "disagree": 0}, "on_each_pair's_order": {"agree": 1, "disagree": 0}, "mean_difference": 0.015, "mean_absolute_difference_as_percent_of_the_mean_size": 0.5, "mean_absolute_difference_in_changes_between_members_as_percent_of_their_mean_size": 4.8}}}, {"quantity": "shift from the substrate's own line, of a surface atom that the species has changed, in eV", "methods_and_checks": ["Plane-wave PAW DFT in VASP 6.6.1, as the difference of total energies with and without a core hole, corrected on a surface for the hole's periodic images. Each functional takes the same structure, which r²SCAN+rVV10 in our DFT code relaxed, mostly from a learned potential's proposal. Each element's binding energies are tied to one measured line, so the functionals' agreement on their size shows little, and it's their changes between members that test them. The runs have a frozen core, and on our test molecules r²SCAN's 2p shifts of Al, Si, P and S were on average 6 to 7% larger than all-electron PySCF's, by up to 0.6 eV, and some metals' were off by as large a share or more. A small shift whose initial- and final-state parts nearly cancel can be off by a larger one. A member with unlike atoms of an element gives the sort that its note names. Unless the quantity names an element, that atom can be of another element from one member to the next, as the one that binds comes first. Outside metals each face has its own zero, its vacuum level, so a change of binding energy between faces includes that of their potentials, and spectra wouldn't show it as it stands. Members can differ in their site and coverage, and their own records have the known errors."], "members": [{"member": "bare AlN(10-10)", "note": "2p3/2 of surface Al bonded to 3 N, and to Cl of the species; its sort is unchecked against measurements", "r²SCAN": 0.83, "HSE06": 0.89, "PBEsol": 0.78}, {"member": "bare GaN(10-10)", "note": "2p3/2 of surface Ga bonded to 3 N, and to Cl of the species; its sort is unchecked against measurements", "r²SCAN": 0.67, "HSE06": 0.75, "PBEsol": 0.61}], "agreement": {"margin": 0.1, "all methods": {"on_each_member's_sign": {"agree": 2, "disagree": 0}, "on_each_pair's_order": {"agree": 1, "disagree": 0}}, "HSE06 against r²SCAN": {"on_each_member's_sign": {"agree": 2, "disagree": 0}, "on_each_pair's_order": {"agree": 1, "disagree": 0}, "mean_difference": 0.07, "mean_absolute_difference_as_percent_of_the_mean_size": 9.3, "mean_absolute_difference_in_changes_between_members_as_percent_of_their_mean_size": 12.5}, "PBEsol against r²SCAN": {"on_each_member's_sign": {"agree": 2, "disagree": 0}, "on_each_pair's_order": {"agree": 1, "disagree": 0}, "mean_difference": -0.055, "mean_absolute_difference_as_percent_of_the_mean_size": 7.3, "mean_absolute_difference_in_changes_between_members_as_percent_of_their_mean_size": 6.3}}}]}